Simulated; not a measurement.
{"formula": "CuSe2", "space_group": "Pa-3", "property": "electron–phonon coupling and superconductivity", "method": {"name": "Harmonic phonons and their coupling to the electrons by linear response in r²SCAN, without spin–orbit coupling, and then the isotropic Eliashberg equations, with an assumed μ* of 0.13, the conventional value (arXiv:cond-mat/9604124), which we take at the phonons' root mean square energy", "program": "dft", "known_error": "In our tests on 39 superconductors it gave 0.3 to 5.5 times the measured transition temperature, and typically 1.3 times, on 20 its λ was typically 1.5 times the value inferred from experiment, and a few metals that hardly superconduct, or don't, got transitions of up to 12 K."}, "notes": ["The mesh of phonons stands for a supercell 12 Å wide. The electrons' smearing of 0.4 eV, with which the phonons were calculated, can hide a weak charge-density wave. For the sums over the Fermi surface, the phonons and their coupling were interpolated onto a much denser mesh.", "Our own script gets the gap at 0 K, which is Δ and not 2Δ, from the isotropic transition by Mitrović's fit, the coherence length from that gap, and the penetration depth from λ and the plasma energy, as means over directions for a crystal without defects.", "The remaining notes are on the crystal's structure and ground state.", "The measured crystal that matches it was made under high pressure, and may be only metastable at normal pressure.", "A real form can lie above another if it is made at high pressure or temperature. DFT can also misrank two forms, as r²SCAN puts rutile above anatase, and hcp Co above bcc."], "caution": "Some of these results are doubtful; see the notes after them.", "structure": {"cell": {"a": 6.132}, "sites": [["Cu", "4a", 0, 0, 0], ["Se", "8c", 0.3901, 0.3901, 0.3901]], "relaxed_in": "r²SCAN", "starting_structure": "a measured one from the Crystallography Open Database"}, "values": {"electron_phonon_coupling_lambda": 0.61, "lambda_by_the_element_that_moves": {"Cu": 0.2, "Se": 0.41}, "three_lowest_branches_share_of_lambda_percent": 25, "most_strongly_coupled_share_of_the_zone_that_gives_half_of_lambda_percent": 42, "superconducting_temperature_K": 2.0, "superconducting_temperature_at_other_mu_star_K": {"0.10": 3.0, "0.16": 1.3}, "superconducting_temperature_anisotropic_K": 2.1, "superconducting_temperature_by_mcmillans_formula_K": 2.3, "superconducting_temperature_by_allen_and_dynes_formula_K": 2.3, "superconducting_gap_meV": 0.31, "gap_spread_percent": 28, "london_penetration_depth_nm": 66, "coherence_length_nm": 180, "sommerfeld_coefficient_with_phonon_enhancement_mJ_per_K2_per_mol_of_formula_units": 6.6, "states_of_both_spins_at_fermi_level_per_eV_per_atom": 0.58, "plasma_energy_eV": 3.8, "root_mean_square_fermi_speed_1e6_m_per_s": 0.43, "coupling_weighted_logarithmic_mean_phonon_energy_meV": 11, "coupling_weighted_root_mean_square_phonon_energy_meV": 14, "lambda_times_mean_square_phonon_energy_meV2": 120, "phonon_energy_below_which_half_of_lambda_lies_meV": 11, "highest_phonon_energy_meV": 34}, "measured": ["The measured superconducting critical temperature is 2.4 K, by resistivity and specific heat, on a single crystal (Kakihana et al., Journal of the Physical Society of Japan, 2019).", "Measured on CuSe2 (phase not stated): plasma energy 5.4 eV (approximate, free-carrier part with interband transitions removed, reflectivity Drude-oscillator fit)."], "ground_state": {"method": "r²SCAN", "program": "dft", "energy_above_hull_meV_per_atom": 9, "magnetic_order": "none"}, "notes_on_the_results": {"notes": ["The anisotropic transition temperature is from equations that let the gap vary over the Fermi surface, and follow the density of states away from the Fermi level. At a quarter of that temperature, the middle 90% of the states at the Fermi level have gaps of 0.28 to 0.37 meV, a spread of 28% of their mean.", "With an eighth of the points on the mesh for the Fermi surface, λ comes out 3% lower, and the transition 0.2 K lower. The full mesh's density of states is within 3% of the converged one. The phonons' own mesh wasn't refined.", "The remaining notes are on the crystal's structure and ground state.", "Another structure of this formula, a measured one (COD 4105298) in space group Pnnm, lies 6 meV per atom below the crystal."]}, "run_times": {"this_property": ["r²SCAN single point, 2 runs (12 atoms): 12 s (432 k-points) and 27 s (54 k-points) on 4 vCPUs (AMD EPYC).", "r²SCAN relaxation (12 atoms, 250 k-points, 2 steps): 17 s on 4 vCPUs (Intel Xeon 6975P-C).", "r²SCAN DFPT electron–phonon coupling with its ground state, Boltzmann resistivity and Eliashberg equations (12 atoms, 6×6×6 k-mesh, 2×2×2 q-mesh, 14×14×14 fine k- and q-mesh): 30 min on 60 vCPUs (AMD EPYC).", "Together these used 30 vCPU-hours."]}}